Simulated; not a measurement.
{"formula": "MnFe3Al4", "space_group": "P4/mmm", "property": "relaxed structure and formation energy", "method": {"name": "r²SCAN", "program": "dft", "known_error": "On magnetic metals in our tests, it missed measured formation enthalpies by 0.08 eV per atom and volumes by 2% on average. Its competing phases and elements may have used any of our builds. Put on one zero, their energies agreed within 0.13 meV per atom in nine of ten, but about one magnetic run in fifty ended in another state."}, "notes": ["A learned potential took the relaxation's first steps, and DFT finished it. No distortion of lower symmetry was looked for, except any that an order of spins or orbitals brings, so the crystal may be unstable against one.", "In our tests the cohesive energies of 22 transition metals missed by 0.4 eV per atom on average, and a compound carries its elements' errors in proportion.", "The states at the Fermi level are averaged over about 0.1 eV.", "A label such as Fe1 counts that element's sites, in the structure's order.", "The formation energy is relative to antiferromagnetic δ-Mn (lower in r²SCAN than its usual form), ferromagnetic bcc Fe and fcc Al.", "Our list of phases has no other structure of this formula, so none was compared.", "r²SCAN puts the magnetic metals Cr, Fe and Co too low in energy beside many of their compounds, so one that has been made can seem unstable, most of all where that element is among its competing phases. In our tests, the formation energies of CoSb, Co₂P, Zr₂Co, HfCo₂, FeGe, FeSi and Cr₃Si lay about 0.1 to 0.2 eV per atom above measured ones, but those of Pt's alloys with Cr or Fe (CrPt₃, FePt, FePt₃ and Fe₃Pt) lay about as far below.", "r²SCAN can give a metal moments that are too large, or that the real one lacks, and can choose the wrong order."], "caution": "Some of these results are doubtful; see the notes after them.", "values": {"formation_energy_eV_per_atom": -0.261, "energy_above_hull_meV_per_atom": 13, "cohesive_energy_eV_per_atom": 4.21, "band_gap_eV": 0.0, "states_at_fermi_level_per_eV_per_atom": 0.4, "unenhanced_sommerfeld_coefficient_mJ_per_K2_per_mol_of_atoms": 0.94, "density_g_per_cm3": 5.26, "volume_Å3_per_atom": 13.04, "magnetic_order": "ferrimagnetic", "kind_of_order_is_decided_in_this_method": true, "net_moment_μB_per_formula_unit": 0.52, "dimensions_of_bonding": 3, "is_polar": false, "nearest_neighbours_Å": {"Fe–Al": 2.63, "Mn–Mn": 2.65}, "neighbours": {"Mn": "4 Mn at 2.65 Å and 8 Al at 2.65 Å [cuboctahedron]", "Fe1": "8 Al at 2.64 Å and 4 Fe at 2.65 Å [cuboctahedron]", "Fe2": "8 Al (4 at 2.63 and 4 at 2.64 Å) and 4 Fe at 2.65 Å [cuboctahedron]", "Al1": "4 Fe at 2.64 Å, 4 Al at 2.65 Å and 4 Mn at 2.65 Å [cuboctahedron]", "Al2": "8 Fe (4 at 2.63 and 4 at 2.64 Å) and 4 Al at 2.65 Å [cuboctahedron]"}, "shortest_distances_of_other_pairs_Å": {"Mn–Fe": 3.74}, "lowest_mixture_of_other_formulas": [{"formula": "MnFe5Al6", "space_group": "Cmmm", "share_of_atoms": 0.75, "formation_energy_eV_per_atom": -0.268, "structure_is_from": "Alexandria"}, {"formula": "MnFeAl2", "space_group": "I4/mmm", "share_of_atoms": 0.25, "formation_energy_eV_per_atom": -0.291, "structure_is_from": "our own calculations"}], "energy_above_that_mixture_meV_per_atom": 13}, "structure": {"cell": {"a": 2.65, "c": 14.861}, "sites": [["Mn", "1a", 0, 0, 0], ["Fe", "1b", 0, 0, 0.5], ["Fe", "2g", 0, 0, 0.2514], ["Al", "2h", 0.5, 0.5, 0.1265], ["Al", "2h", 0.5, 0.5, 0.3753]], "relaxed_in": "r²SCAN", "before_relaxation": {"source": "a calculated one from the Alexandria database", "space_group": "P4/mmm", "cell": {"a": 2.881, "c": 11.688}, "sites": [["Mn", "1a", 0, 0, 0], ["Fe", "1b", 0, 0, 0.5], ["Fe", "2g", 0, 0, 0.2547], ["Al", "2h", 0.5, 0.5, 0.137], ["Al", "2h", 0.5, 0.5, 0.3762]]}}, "notes_on_the_results": {"notes": ["The hull is built from a list of measured and predicted phases of these elements, in the same method. Most of those were relaxed by a learned potential and then loosely by DFT, which in a few left the potential's cell as it was. Where a further search of such a phase's structure and magnetic order ended lower and lowers the hull, that result counts.", "The crystal's relaxation moved far from the starting structure."]}, "run_times": {"relaxation_and_ground_state": ["The learned potential PET-OMat, first guess at the structure, which DFT may not use (8 atoms): 11 s on 4 vCPUs (Intel Xeon).", "r²SCAN single point, 29 runs: from 6 s (8 atoms, 484 k-points, spin-polarised, light settings) to 55 s (16 atoms, 256 k-points, spin-polarised, light settings) on 4 vCPUs, summing to 7.0 min.", "r²SCAN single point, 5 runs (spin-polarised, light settings): from 5 s to 10 s (both of those: 16 atoms, 256 k-points) on 16 vCPUs, summing to 38 s.", "r²SCAN relaxation, 6 runs (spin-polarised): from 19 s (16 atoms, 196 k-points, 6 steps) to 56 s (8 atoms, 392 k-points, 9 steps) on 4 vCPUs, summing to 3.8 min.", "r²SCAN relaxation, 2 runs (16 atoms, spin-polarised): 4 s (198 k-points, 6 steps) and 6 s (200 k-points, 11 steps) on one H100 GPU.", "r²SCAN single point, 3 runs (spin-polarised, light settings): from 37 s (16 atoms, 256 k-points) to 3.2 min (32 atoms, 128 k-points) on 16 vCPUs (AMD EPYC), summing to 5.6 min.", "r²SCAN single point, 4 runs (spin-polarised): from 16 s (8 atoms, 392 k-points, light settings) to 45 s (16 atoms, 256 k-points, light settings) on 4 vCPUs (AMD EPYC 9R45), summing to 1.9 min.", "r²SCAN single point with band energies (8 atoms, 900 k-points, bands at 213 k-points, spin-polarised): 13 s on 16 vCPUs (AMD EPYC).", "Together these used 2.6 vCPU-hours and 10 s of an H100."]}}